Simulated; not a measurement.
{"formula": "Tl2AgBrCl3", "space_group": "Amm2", "property": "band gap", "method": {"name": "HSE06, without phonons or spin–orbit coupling, but for the values that name the coupling", "program": "dft", "known_error": "We have no test on such magnets, and in our tests on 44 magnetic insulators of 3d metals HSE06 missed the measured gap by 0.7 eV on average."}, "notes": ["Whether the gap is direct is judged in the zone of the magnetic cell, which is twice as large as the crystal's primitive cell and folds its bands.", "That is with the moments along c, and is only an estimate, since a magnet's band edges may be other states in the two methods.", "The remaining notes are on the crystal's structure and ground state.", "r²SCAN+rVV10 can choose the wrong magnetic order, or give one to a crystal that really has none."], "structure": {"cell": {"a": 4.069, "b": 10.519, "c": 10.141}, "sites": [["Tl", "4d", 0, 0.241, 0], ["Ag", "2b", 0.5, 0, 0.2525], ["Br", "2b", 0.5, 0, 0.5053], ["Cl", "2b", 0.5, 0, 0.01], ["Cl", "4e", 0.5, 0.2317, 0.2516]], "relaxed_in": "r²SCAN+rVV10", "starting_structure": "a calculated one from the Open Quantum Materials Database"}, "values": {"band_gap_eV": 0.94, "gap_type": "indirect", "least_direct_gap_eV": 1.02, "band_gap_with_spin_orbit_eV": 0.92, "sizes_of_the_largest_moments_within_atomic_spheres_μB": {"Ag": 0.36, "Br": 0.15, "Cl": 0.12}}, "ground_state": {"method": "r²SCAN+rVV10", "program": "dft", "energy_above_hull_meV_per_atom": 83, "band_gap_eV": 0.32, "band_gap_with_spin_orbit_eV": 0.29, "magnetic_order": "antiferromagnetic"}, "notes_on_the_results": {"notes": ["The gap with spin–orbit coupling is HSE06's, less the 0.02 eV that the coupling takes from the gap in r²SCAN+rVV10 on this structure.", "The coupling changes the ground state's gap by at most a third, and on average narrows its direct gaps by under a third of the least one, so the bands are taken not to be inverted by it."]}, "run_times": {"this_property": ["HSE06 single point with band energies (14 atoms, 3×3×3 k-mesh, bands at 5 k-points, spin-polarised): 82 s on 16 vCPUs (Intel Xeon).", "HSE06 single point with band energies (14 atoms, 3×3×3 k-mesh, bands at 5 k-points, spin-polarised): 55 s on 32 vCPUs (Intel Xeon).", "PBEsol+U single point, 2 runs (14 atoms, 2×2×2 k-mesh, spin-polarised): 6 to 8 s each on 4 vCPUs (Intel Xeon).", "PBEsol+U search for the lowest filling of the orbitals (14 atoms, 2×2×2 k-mesh, spin-polarised, light settings): 8 s on 4 vCPUs (Intel Xeon).", "Together these used 53 vCPU-minutes."]}}